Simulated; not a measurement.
{"formula": "In3Si23", "space_group": "Pm-3n", "property": "phonon spectrum", "method": {"name": "harmonic phonons by finite displacements in r²SCAN", "program": "Our DFT code for the forces and phonopy 4.13 for the interpolation, with our own scripts for the force constants and sums", "known_error": "In our tests of r²SCAN, 11 of 136 crystals with a measured structure had an imaginary mode, and in 7 crystals whose lowest mode was at 20i to 73i cm⁻¹, VASP's lay within 9 cm⁻¹ of it."}, "notes": ["The electrons are smeared by 0.15 eV, which weakens any anomaly that comes from the Fermi surface.", "The zone's boundary is listed only where a wave doubles the cell.", "The k-points can move a metal's low modes far: in our tests a denser mesh raised one by half in one metal, and made a large imaginary one real in another.", "A negative frequency is an imaginary one."], "caution": "Some of these results are doubtful; see the notes after them.", "values": {"has_imaginary_modes": null, "highest_frequency_cm-1": 477, "optical_frequencies_at_gamma_cm-1": [-11, -11, -11, 22, 22, 22, 24, 24, 24, 30, 30, 30, 46, 46, 48, 48, 48, 48, 116, 116, 116, 122, 122, 122, 138, 141, 141, 142, 142, 142, 143, 143, 143, 144, 144, 144, 149, 149, 157, 157, 157, 158, 158, 158, 164, 164, 164, 165, 165, 170, 170, 170, 172, 172, 172, 177, 177, 177, 177, 186, 186, 186, 217, 217, 232, 237, 237, 237, 289, 289, 295, 295, 295, 298, 298, 298, 316, 316, 316, 326, 327, 347, 347, 347, 360, 360, 360, 363, 363, 363, 374, 375, 401, 401, 401, 402, 402, 402, 402, 402, 409, 409, 409, 422, 422, 422, 422, 423, 423, 425, 425, 425, 430, 430, 433, 433, 433, 438, 438, 438, 438, 438, 440, 440, 440, 440, 440, 440, 441, 441, 441, 442, 442, 444, 444, 444, 445, 445, 445, 445, 445, 445, 446, 446, 446, 464, 470, 470, 470, 472, 472, 472, 477], "frequencies_at_zone_boundary_cm-1": {"X": [6, 6, 22, 22, 22, 22, 24, 24, 25, 25, 27, 27, 40, 40, 45, 45, 48, 48, 82, 82, 83, 83, 123, 123, 124, 124, 130, 130, 132, 132, 134, 134, 141, 141, 144, 144, 147, 147, 148, 148, 151, 151, 160, 160, 160, 160, 162, 162, 165, 165, 166, 166, 167, 167, 168, 168, 171, 171, 173, 173, 178, 178, 180, 180, 185, 185, 238, 238, 254, 254, 259, 259, 264, 264, 298, 298, 308, 308, 309, 309, 326, 326, 333, 333, 347, 347, 350, 350, 354, 354, 363, 363, 364, 364, 381, 381, 400, 400, 402, 402, 406, 406, 408, 408, 410, 410, 422, 422, 424, 424, 426, 426, 427, 427, 430, 430, 432, 432, 433, 433, 437, 437, 438, 438, 439, 439, 440, 440, 440, 440, 442, 442, 444, 444, 444, 444, 444, 444, 444, 444, 444, 444, 445, 445, 446, 446, 447, 447, 467, 467, 470, 470, 470, 470, 474, 474], "M": [12, 18, 18, 19, 20, 20, 20, 25, 25, 25, 26, 26, 41, 43, 44, 44, 45, 48, 97, 99, 102, 102, 105, 106, 109, 109, 127, 134, 134, 136, 138, 138, 138, 144, 150, 150, 154, 155, 155, 155, 155, 157, 158, 160, 161, 161, 163, 163, 163, 165, 165, 169, 169, 170, 172, 172, 173, 174, 175, 176, 178, 178, 179, 179, 183, 185, 189, 189, 252, 264, 264, 266, 276, 276, 278, 295, 305, 318, 318, 322, 329, 330, 330, 339, 339, 341, 345, 350, 354, 357, 357, 357, 367, 367, 382, 382, 385, 395, 400, 404, 406, 406, 408, 409, 416, 419, 422, 422, 425, 425, 426, 427, 430, 430, 431, 431, 432, 433, 433, 434, 435, 435, 437, 438, 439, 439, 440, 440, 440, 440, 442, 443, 443, 443, 443, 443, 444, 444, 444, 444, 445, 446, 446, 446, 446, 446, 446, 446, 468, 469, 469, 469, 471, 471, 472, 472], "R": [14, 14, 17, 17, 17, 17, 17, 17, 26, 26, 26, 26, 44, 44, 44, 44, 44, 44, 113, 113, 113, 113, 113, 113, 121, 121, 121, 121, 121, 121, 124, 124, 124, 124, 158, 158, 158, 158, 159, 159, 159, 159, 159, 159, 161, 161, 161, 161, 161, 161, 165, 165, 172, 172, 172, 172, 172, 172, 180, 180, 180, 180, 180, 180, 210, 210, 210, 210, 210, 210, 218, 218, 317, 317, 317, 317, 317, 317, 318, 318, 318, 318, 332, 332, 332, 332, 332, 332, 353, 353, 372, 372, 372, 372, 372, 372, 380, 380, 405, 405, 405, 405, 405, 405, 425, 425, 425, 425, 425, 425, 428, 428, 428, 428, 432, 432, 432, 432, 432, 432, 438, 438, 438, 438, 438, 438, 438, 438, 438, 438, 443, 443, 443, 443, 443, 443, 443, 443, 443, 443, 444, 444, 445, 445, 445, 445, 445, 445, 470, 470, 470, 470, 470, 470, 472, 472]}, "dispersion_cm-1": {"(ζ, 0, 0)": {"ζ = 0": [-11, -11, -11, 0, 0, 0, 22, 22, 22, 24, 24, 24, 30, 30, 30, 46, 46, 48, 48, 48, 48, 116, 116, 116, 122, 122, 122, 138, 141, 141, 142, 142, 142, 143, 143, 143, 144, 144, 144, "…", 446, 446, 464, 470, 470, 470, 472, 472, 472, 477], "ζ = 1/4*": [-7, -7, 9, 22, 22, 24, 24, 24, 25, 25, 25, 26, 36, 36, 41, 46, 47, 48, 55, 55, 74, "…", 469, 470, 470, 471, 471, 472, 476], "ζ = 1/2": [6, 6, 22, 22, 22, 22, 24, 24, 25, 25, 27, 27, 40, 40, 45, 45, 48, 48, 82, 82, 83, 83, 123, 123, 124, 124, 130, 130, 132, 132, "…", 447, 447, 467, 467, 470, 470, 470, 470, 474, 474]}, "(ζ, ζ, 0)": {"ζ = 0": [-11, -11, -11, 0, 0, 0, 22, 22, 22, 24, 24, 24, 30, 30, 30, 46, 46, 48, 48, 48, 48, 116, 116, 116, 122, 122, 122, 138, 141, 141, 142, 142, 142, 143, 143, 143, 144, 144, 144, "…", 446, 446, 464, 470, 470, 470, 472, 472, 472, 477], "ζ = 1/4*": [1, 10, 10, 22, 23, 23, 23, 25, 25, 25, 26, 26, 39, 39, 42, 46, 47, "…", 470, 471, 471, 472, 475], "ζ = 1/2": [12, 18, 18, 19, 20, 20, 20, 25, 25, 25, 26, 26, 41, 43, 44, 44, 45, 48, 97, 99, "…", 469, 469, 469, 471, 471, 472, 472]}, "(ζ, ζ, ζ)": {"ζ = 0": [-11, -11, -11, 0, 0, 0, 22, 22, 22, 24, 24, 24, 30, 30, 30, 46, 46, 48, 48, 48, 48, 116, 116, 116, 122, 122, 122, 138, 141, 141, 142, 142, 142, 143, 143, 143, 144, 144, 144, "…", 446, 446, 464, 470, 470, 470, 472, 472, 472, 477], "ζ = 1/4*": [9, 11, 11, 20, 22, 23, 23, 25, 25, 26, 26, 26, 41, 41, 42, 46, 46, 48, 74, 74, 111, 112, "…", 469, 469, 470, 471, 471, 472, 474], "ζ = 1/2": [14, 14, 17, 17, 17, 17, 17, 17, 26, 26, 26, 26, 44, 44, 44, 44, 44, 44, 113, 113, 113, 113, 113, 113, 121, 121, 121, 121, 121, 121, 124, 124, 124, 124, 158, 158, 158, 158, 159, 159, 159, 159, 159, 159, 161, 161, 161, 161, 161, 161, 165, 165, 172, 172, 172, 172, 172, 172, 180, 180, 180, 180, 180, 180, 210, 210, 210, 210, 210, 210, 218, 218, "…", 443, 443, 443, 443, 444, 444, 445, 445, 445, 445, 445, 445, 470, 470, 470, 470, 470, 470, 472, 472]}}, "density_of_states": {"bin_width_cm-1": 25, "percent_of_modes": [5, 6, 0, 1, 4, 6, 14, 5, 1, 1, 2, 2, 3, 4, 5, 3, 8, 25, 5, 0], "percent_imaginary": 0.2}, "mean_frequency_cm-1": null, "zero_point_energy_meV_per_atom": null, "vibrational_entropy_J_per_K_mol_atoms": null, "isochoric_heat_capacity_J_per_K_mol_atoms": null}, "structure": {"cell": {"a": 10.189}, "sites": [["In", "6c", 0.25, 0, 0.5], ["Si", "6d", 0.25, 0.5, 0], ["Si", "16i", 0.1842, 0.1842, 0.1842], ["Si", "24k", 0, 0.1173, 0.3074]], "relaxed_in": "r²SCAN", "starting_structure": "a calculated one from the Alexandria database"}, "ground_state": {"method": "r²SCAN", "program": "our DFT code", "energy_above_hull_meV_per_atom": 126, "magnetic_order": "none"}, "notes_on_the_results": {"notes": ["The force constants are from frozen waves at 4 distinct wavevectors, on a superlattice that is at least 20 Å across. The softest waves were calculated again with more k-points. One more wave was calculated, where the interpolation was imaginary.", "It isn't settled whether any mode is imaginary. The lowest calculated mode is 11i cm⁻¹ at Γ. That mode's stiffness is within the calculation's noise of zero. It has 100% of its kinetic energy on In. In moves furthest.", "The sums over the modes don't count as values, since they need every mode to be real, which is in doubt. With every imaginary mode, which is 0.2% of all, taken as a real one of the same size, the sums over the zone give a mean frequency of 278 cm⁻¹, a zero-point energy of 51.7 meV per atom, and at 298 K an entropy of 26.8 and a heat capacity of 20.9 J/(K·mol of atoms). The lowest gap in the spectrum runs from 447 to 464 cm⁻¹.", "The dispersion's lines are in the reciprocal axes of the conventional cell, and run from Γ up to the wave that doubles the primitive cell. A point with * is interpolated, which is least sure for the lowest branches, and can make a real mode imaginary. Here the interpolation may well make the lowest modes too soft. Only the lowest and the highest modes are listed, and … stands for the rest."]}, "run_times": {"this_property": ["Our DFT code, r²SCAN single point, 89 runs: from 24 s (52 atoms, 4×4×4 k-mesh) to 19 min (260 atoms, 16 k-points) on 16 vCPUs, summing to 8.7 h.", "phonopy, phonon spectrum and thermal properties from given force constants (52 atoms): 3 s on 4 vCPUs (AMD EPYC).", "phonopy, phonon density of states from given force constants (52 atoms): 2 s on 4 vCPUs (AMD EPYC).", "phonopy, phonon dispersion from given force constants (52 atoms): 2 s on 4 vCPUs (AMD EPYC).", "Together these used 139 vCPU-hours."]}}